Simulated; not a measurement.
{"material": "LaGa₂ on diamond(111)", "family": "contacts to diamond", "design": {"semiconductor": "diamond", "face": "(111)", "contact": "LaGa2", "termination": null}, "name": "LaGa₂ on diamond(111)", "semiconductor": "diamond", "semiconductor_face": "(111)", "contact": "LaGa2", "contact_structure": "relaxed from COD 8101139", "contact_space_group": "P6/mmm", "spin": "none, so any magnetic order is left out", "terminating_element": null, "segregated_element": null, "method": "Periodic cells of alternating semiconductor and contact, each with two interfaces and its own orientation of the contact, which takes the strain. The learned potential PET-MAD chose each cell's endings and arrangement. Our DFT code then relaxed all but the semiconductor's middle in r²SCAN (PAW, 480 eV). A barrier joins r²SCAN's Fermi level to the bulk's HSE06 band edges through the electrostatic potential in that middle, with spin–orbit coupling in the valence edge. It and the interface energy are means of the cell's two interfaces. The interface energy is against the bulk semiconductor and the strained contact, whose strain energy is the learned potential's, at the chemical potentials given, which are in the middle of any range that is left free, and against the pure element for any added atoms. That with no reservoir has each cell at the potentials that favour it least, of those that the two crystals allow. A relaxation has settled once its forces are under 0.12 eV/Å and the next step promises under 0.03 eV, or once they are under 0.35 eV/Å and two steps have gained under 0.03 eV.", "check_against_measurements": {"summary": "This method failed its comparison with measurements on such contacts. Against published hole barriers of 38 contacts on bare or terminated diamond, it was 0.62 eV off (root mean square), and 0.31 eV too high on average. The difference between two contacts or terminations was 0.66 eV off, which ties with the 0.67 eV of predicting none. Compounds and interface energies are unchecked. That comparison came before terminated faces were made to keep their order, and a rerun of most of those cases was no better. The calculated gap is 5.30 eV, against a measured 5.47 (as quoted by Baumann and Nemanich, Journal of Applied Physics 83, 2072, 1998). So these values are this method's, and aren't known to be a real contact's.", "properties": {}}, "notes": ["with one cell, the barrier is that of the arrangement found, and another search could give a different one", "every interface is clean and at 0 K; the search lets the outer 3 to 4 Å of each crystal mix, which for a reactive metal can take up most or all of the contact, as that may be only 11 Å thick", "the search is short and can miss the lowest arrangement, and the barriers have no image lowering or band bending", "the k-mesh is shifted to leave out the zone's centre, so states at a band's very edge aren't sampled; a negative barrier means that the Fermi level lies in the band, and its size is rough", "VASP supplied the band edges' small steps from the k-mesh to the true extrema, and the spin–orbit shift"], "electron_barrier_eV": 3.5, "hole_barrier_eV": 1.8, "hse06_band_gap_eV": 5.3, "interface_energy_J_per_m2": 3.18, "interface_energy_with_no_reservoir_J_per_m2": 3.78, "values_are": "means over the cells", "cells_without_a_result": 0, "barrier_standard_error_eV": 0.14, "barrier_standard_error_is": "from the 0.14 eV by which such a contact's cells usually scatter", "chemical_potentials_against_the_elements_eV": {"C": 0.0, "La": -1.23, "Ga": -0.62}, "cells": [{"contact_face": "(0001)", "contact_strains_percent": [1.5, 1.5], "area_angstrom2": 32.9, "formula": "C108Ga12La8", "electron_barrier_eV": 3.5, "hole_barrier_eV": 1.8, "interface_energy_J_per_m2": 3.18, "k_mesh": [6, 4, 1], "largest_force_eV_per_angstrom": 0.308, "relaxation_settled": true, "thickest_mixed_layer_angstrom": 0.0, "contact_atoms": 20, "contact_atoms_over_3.6_angstrom_from_the_semiconductors": 16, "structure_from_the_learned_potential": {"lattice_angstrom": [[0.0, 4.361, 0.0], [-7.553, 0.0, 0.0], [0.009, 1.459, 34.417]], "species": ["Ga", "Ga", "Ga", "Ga", "La", "La", "C", "C", "C", "C", "C", "C", "C", "C", "C", "C", "C", "C", "C", "C", "C", "C", "C", "C", "C", "C", "C", "C", "C", "C", "C", "C", "C", "C", "C", "C", "C", "C", "C", "C", "C", "C", "C", "C", "C", "C", "C", "C", "C", "C", "C", "C", "C", "C", "C", "C", "C", "C", "C", "C", "C", "C", "C", "C", "C", "C", "C", "C", "C", "C", "C", "C", "C", "C", "C", "C", "C", "C", "C", "C", "C", "C", "C", "C", "C", "C", "C", "C", "C", "C", "C", "C", "C", "C", "C", "C", "C", "C", "C", "C", "C", "C", "C", "C", "C", "C", "C", "C", "C", "C", "C", "C", "C", "C", "La", "La", "Ga", "Ga", "Ga", "Ga", "La", "La", "Ga", "Ga", "Ga", "Ga", "La", "La"], "cartesian_positions_angstrom": [[-3.791, 2.182, -12.991], [-0.014, 0.002, -12.991], [-1.274, 2.181, -12.891], [-5.051, 0.001, -12.891], [-2.526, 0.01, -10.521], [-6.302, 2.19, -10.524], [-2.52, 2.897, -8.462], [-1.254, 0.732, -8.458], [-3.792, 0.734, -8.461], [-0.011, 2.913, -8.464], [-5.029, 2.915, -8.46], [-6.3, 0.718, -8.464], [-3.78, 3.633, -8.016], [-0.007, 1.454, -8.016], [-2.521, 1.457, -8.012], [-5.039, 1.455, -8.014], [-1.256, 3.632, -8.017], [-6.297, 3.638, -8.019], [-2.514, 1.454, -6.406], [-5.045, 1.462, -6.409], [-3.773, 3.634, -6.409], [-7.554, 1.455, -6.411], [-1.266, 3.636, -6.413], [-6.295, 3.632, -6.416], [-1.257, 2.183, -5.914], [-5.037, 0.004, -5.92], [-3.778, 2.177, -5.917], [-0.002, 4.36, -5.92], [-2.519, 4.362, -5.907], [-6.304, 2.183, -5.917], [-5.035, -0.003, -4.367], [-3.775, 2.181, -4.367], [-1.257, 2.182, -4.365], [-7.553, -0.002, -4.368], [-2.514, 0.002, -4.357], [-6.297, 2.179, -4.368], [-3.777, 0.728, -3.856], [-5.037, 2.902, -3.856], [-1.254, 0.73, -3.854], [-2.517, 2.906, -3.856], [-6.294, 0.725, -3.855], [-7.552, 2.906, -3.854], [-3.777, 0.727, -2.313], [-5.036, 2.907, -2.313], [-1.259, 0.727, -2.313], [-2.518, 2.907, -2.313], [-6.294, 0.727, -2.313], [-7.553, 2.907, -2.313], [-2.518, 1.454, -1.799], [-3.777, 3.634, -1.799], [0.0, 1.454, -1.799], [-1.259, 3.634, -1.799], [-5.036, 1.454, -1.799], [-6.294, 3.634, -1.799], [-2.518, 1.454, -0.257], [-3.777, 3.634, -0.257], [0.0, 1.454, -0.257], [-1.259, 3.634, -0.257], [-5.036, 1.454, -0.257], [-6.294, 3.634, -0.257], [-1.259, 2.18, 0.257], [-2.518, 0.0, 0.257], [-6.294, 2.18, 0.257], [0.0, 0.0, 0.257], [-3.777, 2.18, 0.257], [-5.036, 0.0, 0.257], [-1.259, 2.18, 1.799], [-2.518, 0.0, 1.799], [-6.294, 2.18, 1.799], [0.0, 0.0, 1.799], [-3.777, 2.18, 1.799], [-5.036, 0.0, 1.799], [0.0, 2.907, 2.313], [-1.259, 0.727, 2.313], [-5.036, 2.907, 2.313], [-6.294, 0.727, 2.313], [-2.518, 2.907, 2.313], [-3.777, 0.727, 2.313], [-0.0, 2.903, 3.857], [-1.261, 0.728, 3.854], [-5.037, 2.91, 3.858], [-6.293, 0.725, 3.852], [-2.52, 2.904, 3.854], [-3.778, 0.73, 3.855], [-7.551, 1.447, 4.367], [-2.519, 1.452, 4.366], [-1.261, 3.633, 4.364], [-5.038, 1.455, 4.364], [-6.298, 3.635, 4.368], [-3.774, 3.636, 4.364], [-7.56, 1.454, 5.918], [-6.301, 3.632, 5.917], [-2.52, 1.451, 5.913], [-1.261, 3.634, 5.917], [-5.039, 1.448, 5.913], [-3.784, 3.637, 5.916], [-6.296, 2.181, 6.412], [-7.555, 4.362, 6.418], [-3.778, 2.177, 6.406], [-1.267, 2.178, 6.412], [-5.045, 4.358, 6.415], [-2.521, 0.003, 6.413], [-6.292, 2.172, 8.016], [-7.56, -0.001, 8.018], [-3.786, 2.181, 8.01], [-1.26, 2.183, 8.012], [-2.528, 4.36, 8.014], [-5.044, 0.002, 8.014], [-5.029, 2.905, 8.46], [-0.007, 2.898, 8.456], [-2.523, 2.916, 8.452], [-6.301, 0.733, 8.462], [-3.797, 0.721, 8.457], [-1.256, 0.72, 8.452], [-6.3, 3.637, 10.531], [-2.524, 1.459, 10.525], [-1.266, 3.636, 12.9], [-5.042, 1.455, 12.901], [-3.782, 3.637, 12.95], [-7.559, 1.456, 12.951], [-6.295, 3.641, 15.014], [-2.518, 1.46, 15.014], [-5.043, 1.456, 17.194], [-1.266, 3.637, 17.193], [-7.56, 1.457, 17.218], [-3.783, 3.638, 17.218], [-6.295, 3.645, 19.398], [-2.518, 1.465, 19.398]]}, "structure_relaxed_in_r2scan": {"lattice_angstrom": [[0.0, 4.361, 0.0], [-7.553, 0.0, 0.0], [-0.001, 1.5, 34.538]], "species": ["Ga", "Ga", "Ga", "Ga", "La", "La", "C", "C", "C", "C", "C", "C", "C", "C", "C", "C", "C", "C", "C", "C", "C", "C", "C", "C", "C", "C", "C", "C", "C", "C", "C", "C", "C", "C", "C", "C", "C", "C", "C", "C", "C", "C", "C", "C", "C", "C", "C", "C", "C", "C", "C", "C", "C", "C", "C", "C", "C", "C", "C", "C", "C", "C", "C", "C", "C", "C", "C", "C", "C", "C", "C", "C", "C", "C", "C", "C", "C", "C", "C", "C", "C", "C", "C", "C", "C", "C", "C", "C", "C", "C", "C", "C", "C", "C", "C", "C", "C", "C", "C", "C", "C", "C", "C", "C", "C", "C", "C", "C", "C", "C", "C", "C", "C", "C", "La", "La", "Ga", "Ga", "Ga", "Ga", "La", "La", "Ga", "Ga", "Ga", "Ga", "La", "La"], "cartesian_positions_angstrom": [[-3.79, 2.161, -12.963], [-0.013, -0.019, -12.964], [-1.262, 2.162, -12.815], [-5.039, -0.019, -12.816], [-2.523, -0.019, -10.517], [-6.3, 2.163, -10.519], [-2.522, 2.899, -8.43], [-1.253, 0.73, -8.445], [-3.785, 0.729, -8.444], [-0.007, 2.909, -8.442], [-5.032, 2.908, -8.446], [-6.293, 0.718, -8.435], [-3.784, 3.634, -8.019], [0.0, 1.451, -8.022], [-2.52, 1.45, -8.026], [-5.035, 1.453, -8.021], [-1.26, 3.634, -8.021], [-6.294, 3.632, -8.026], [-2.52, 1.445, -6.412], [-5.036, 1.456, -6.413], [-3.773, 3.638, -6.41], [-7.551, 1.456, -6.415], [-1.263, 3.633, -6.412], [-6.296, 3.632, -6.413], [-1.262, 2.178, -5.92], [-5.038, 0.0, -5.924], [-3.775, 2.183, -5.92], [-0.002, 4.361, -5.924], [-2.516, 4.356, -5.914], [-6.294, 2.181, -5.921], [-5.036, -0.003, -4.367], [-3.777, 2.181, -4.364], [-1.261, 2.184, -4.363], [-7.556, -0.002, -4.366], [-2.518, 0.004, -4.364], [-6.295, 2.176, -4.37], [-3.779, 0.726, -3.856], [-5.039, 2.904, -3.855], [-1.259, 0.729, -3.855], [-2.52, 2.912, -3.855], [-6.296, 0.724, -3.856], [-7.55, 2.905, -3.855], [-3.777, 0.727, -2.313], [-5.036, 2.907, -2.313], [-1.259, 0.727, -2.313], [-2.518, 2.907, -2.313], [-6.294, 0.727, -2.313], [-7.553, 2.907, -2.313], [-2.518, 1.454, -1.799], [-3.777, 3.634, -1.799], [0.0, 1.454, -1.799], [-1.259, 3.634, -1.799], [-5.036, 1.454, -1.799], [-6.294, 3.634, -1.799], [-2.518, 1.454, -0.257], [-3.777, 3.634, -0.257], [0.0, 1.454, -0.257], [-1.259, 3.634, -0.257], [-5.036, 1.454, -0.257], [-6.294, 3.634, -0.257], [-1.259, 2.18, 0.257], [-2.518, 0.0, 0.257], [-6.294, 2.18, 0.257], [0.0, 0.0, 0.257], [-3.777, 2.18, 0.257], [-5.036, 0.0, 0.257], [-1.259, 2.18, 1.799], [-2.518, 0.0, 1.799], [-6.294, 2.18, 1.799], [0.0, 0.0, 1.799], [-3.777, 2.18, 1.799], [-5.036, 0.0, 1.799], [0.0, 2.907, 2.313], [-1.259, 0.727, 2.313], [-5.036, 2.907, 2.313], [-6.294, 0.727, 2.313], [-2.518, 2.907, 2.313], [-3.777, 0.727, 2.313], [-0.0, 2.906, 3.853], [-1.264, 0.72, 3.853], [-5.04, 2.912, 3.853], [-6.297, 0.727, 3.857], [-2.525, 2.91, 3.856], [-3.778, 0.733, 3.853], [-7.56, 1.452, 4.365], [-2.517, 1.456, 4.365], [-1.26, 3.628, 4.366], [-5.038, 1.459, 4.366], [-6.298, 3.633, 4.365], [-3.782, 3.64, 4.364], [-7.552, 1.455, 5.922], [-6.297, 3.638, 5.917], [-2.518, 1.459, 5.919], [-1.262, 3.631, 5.922], [-5.038, 1.454, 5.923], [-3.776, 3.634, 5.919], [-6.295, 2.189, 6.414], [-7.554, 4.36, 6.41], [-3.776, 2.181, 6.414], [-1.26, 2.179, 6.414], [-5.039, 4.358, 6.409], [-2.519, 0.006, 6.41], [-6.295, 2.186, 8.028], [-7.564, 0.0, 8.019], [-3.785, 2.18, 8.023], [-1.263, 2.184, 8.022], [-2.52, 4.365, 8.026], [-5.04, 0.004, 8.019], [-5.031, 2.91, 8.449], [-0.01, 2.905, 8.446], [-2.524, 2.916, 8.434], [-6.302, 0.736, 8.432], [-3.787, 0.724, 8.448], [-1.257, 0.729, 8.448], [-6.302, 3.659, 10.519], [-2.524, 1.479, 10.519], [-1.262, 3.658, 12.84], [-5.039, 1.478, 12.842], [-3.789, 3.658, 12.94], [-7.566, 1.478, 12.941], [-6.301, 3.66, 15.057], [-2.525, 1.48, 15.057], [-5.038, 1.479, 17.257], [-1.262, 3.66, 17.258], [-7.565, 1.479, 17.279], [-3.788, 3.66, 17.28], [-6.303, 3.659, 19.483], [-2.526, 1.479, 19.483]]}}], "notes_on_the_results": {"notes": ["the search could add or remove atoms at the chemical potentials given, as if from a reservoir, and the interface energy includes what that gained; had the two crystals been their only source, with pure elements left over, the same cells would give 3.78 J/m², or less if those elements reacted in turn"]}, "run_times": ["structure search with the learned potential PET-MAD, 2 runs (128 to 141 atoms): 780 to 909 s each on 16 vCPUs (AMD EPYC).", "r²SCAN relaxation in our DFT code (128 atoms): 321 s on 16 vCPUs (Intel Xeon).", "r²SCAN single point in our DFT code (128 atoms): 191 s on 16 vCPUs (Intel Xeon)."]}